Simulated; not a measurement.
{"formula": "Ba3Ge2", "space_group": "P4/mbm", "property": "electric field gradients and quadrupole couplings", "method": {"name": "r²SCAN", "program": "dft", "known_error": "In our tests on 74 crystals, 83 quadrupole couplings of various elements lay typically 10% from the measured ones, and within 25% four times in five, though small ones can be far off."}, "notes": ["The gradients are for atoms at rest. Vzz is the tensor's principal value of largest size. A coupling is the size of eQVzz/h, for the isotope's tabulated quadrupole moment Q (Stone, IAEA, INDC(NDS)-0833, 2021). A site's number counts its element's sites in the structure's order."], "caution": "Some of these results are doubtful; see the notes after them.", "structure": {"cell": {"a": 8.447, "c": 5.191}, "sites": [["Ba", "2a", 0, 0, 0], ["Ba", "4h", 0.1655, 0.6655, 0.5], ["Ge", "4g", 0.3945, 0.8945, 0]], "relaxed_in": "r²SCAN", "starting_structure": "a calculated one from the Alexandria database"}, "values": {"sites": {"Ba1": {"Vzz_1e21_V_per_m2": 16.2, "asymmetry": 0.0, "Vzz_axis": "along c", "isotope": "137Ba", "quadrupole_coupling_size_MHz": 92.2, "highest_NQR_line_MHz": 46.1}, "Ba2": {"Vzz_1e21_V_per_m2": 10.5, "asymmetry": 0.49, "Vzz_axis": "at right angles to c", "isotope": "137Ba", "quadrupole_coupling_size_MHz": 59.8, "highest_NQR_line_MHz": 31.0}, "Ge": {"Vzz_1e21_V_per_m2": -5.96, "asymmetry": 0.1, "isotope": "73Ge", "quadrupole_coupling_size_MHz": 28.3, "highest_NQR_line_MHz": 4.7}}}, "ground_state": {"method": "r²SCAN", "program": "dft", "energy_above_hull_meV_per_atom": 84, "magnetic_order": "none"}, "notes_on_the_results": {"notes": ["At Ge, a coarser mesh of k-points may change the gradient by up to a quarter, or by 0.04 × 10²¹ V/m² where it is small.", "The remaining notes are on the crystal's structure and ground state.", "Another structure of this formula, one built by analogy with a form of Ba₃Sn₂, in space group P4_32_12, lies 76 meV per atom below the crystal."]}, "run_times": {"this_property": ["r²SCAN single point with electric field gradients, 2 runs (10 atoms): 9 s (504 k-points) and 14 s (1,078 k-points) on 16 vCPUs (AMD EPYC)."]}}